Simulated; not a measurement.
{"series": "The size of Be on a site of Al in metals", "what_changes": "the host", "about": "These values are gathered from the members' own records, and the series may have further members that aren't given here. A pair of members is compared in the methods that have both. The methods disagree on it if two put it in opposite orders, each by more than any stated margin, and it's otherwise too close to tell if one is within that margin. Signs are counted likewise. A percentage is null where the mean size is within the margin. Agreement between methods doesn't show that they're right.", "quantities": [{"quantity": "the relaxation volume, in Å³", "methods_and_checks": ["Plane-wave PAW DFT, from supercells' stresses, with each method on its own lattice. On about 4×4×4 k-points the main method (PBEsol, or RPBE in Fe, Co and Ni) missed 63 measured volumes of solutes and vacancies in elemental metals by just over 25% of their mean size on average, with every clear sign right, which narrowly fails a mark that was set beforehand. It was worst in iron and for both vacancies that were checked, whose contractions came out about twice the measured ones. No compound was checked. The series' departures from straight lines depend on the k-mesh, and are unsure."], "members": [{"member": "B2 NiAl", "PBEsol": -5.3, "r²SCAN": -5.2, "RPBE": -5.6}, {"member": "B2 RuAl", "PBEsol": -4.6, "r²SCAN": -4.5, "RPBE": -4.8}, {"member": "L1₂ Al3Sc", "PBEsol": -5.7, "r²SCAN": -5.4, "RPBE": -6.2}], "agreement": {"margin": 0.7, "all methods": {"on_each_member's_sign": {"agree": 3, "disagree": 0}, "on_each_pair's_order": {"agree": 1, "disagree": 0, "too_close_to_tell": 2}}, "r²SCAN against PBEsol": {"on_each_member's_sign": {"agree": 3, "disagree": 0}, "on_each_pair's_order": {"agree": 1, "disagree": 0, "too_close_to_tell": 2}, "mean_difference": 0.167, "mean_absolute_difference_as_percent_of_the_mean_size": 3.2, "mean_absolute_difference_in_changes_between_members_as_percent_of_their_mean_size": 18.2}, "RPBE against PBEsol": {"on_each_member's_sign": {"agree": 3, "disagree": 0}, "on_each_pair's_order": {"agree": 1, "disagree": 0, "too_close_to_tell": 2}, "mean_difference": -0.333, "mean_absolute_difference_as_percent_of_the_mean_size": 6.4, "mean_absolute_difference_in_changes_between_members_as_percent_of_their_mean_size": 27.3}}}]}